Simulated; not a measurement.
{"formula": "BaO2", "space_group": "Cmce", "property": "Seebeck coefficient against doping and temperature", "of": {"carriers": "holes"}, "method": {"name": "Boltzmann equation at a constant relaxation time, on HSE06's bands with spin–orbit coupling, as our own script fitted them to its levels and r²SCAN's", "program": "The DFT code and BoltzTraP2 26.3.1", "known_error": "In our only tests with gaps over 1 eV in r²SCAN, on three oxides and TiCoSb, whose gaps reach 2.2 eV, it fell short of all 14 measured coefficients, typically by a third."}, "notes": ["BoltzTraP2 interpolated the bands from 111 k-points that symmetry leaves distinct, and misses further points near the edges by about 2 meV.", "Each mass is that of one parabolic band with as many holes and the same conductivity or Seebeck coefficient.", "The values without an axis are for grains of all orientations side by side.", "While one sign of carrier conducts, the coefficient depends on how the relaxation time changes with energy, and not on its length. The second set of values has scattering in proportion to the density of states, which in doped crystals missed measurements by more, nearly always falling short, and sometimes had the wrong sign.", "Doping only moves the Fermi level in the static crystal's bands, which is crude at 10²¹ per cm³. Phonon drag and polarons are left out, and whether the crystal can be so doped or so heated isn't calculated.", "The remaining notes are on the crystal's structure and ground state.", "The gap in r²SCAN is typically 20 to 30% too narrow, by our tests."], "caution": "Some of these results are doubtful; see the notes after them.", "structure": {"cell": {"a": 13.581, "b": 8.14, "c": 7.658}, "sites": [["Ba", "8d", 0.2299, 0, 0], ["Ba", "8f", 0, 0.1848, 0.3581], ["O", "16g", 0.1157, 0.0821, 0.7002], ["O", "16g", 0.1392, 0.239, 0.6113]], "relaxed_in": "r²SCAN", "starting_structure": "a calculated one from the Alexandria database"}, "values": {"net_doping_per_cm3": [1e+18, 1e+19, 1e+20, 1e+21], "seebeck_coefficient_microvolt_per_K": {"300 K": [711, 513, 315, 119], "600 K": [768, 570, 371, 173], "900 K": [811, 613, 415, 219]}, "seebeck_coefficient_with_scattering_by_density_of_states_microvolt_per_K": {"300 K": [670, 472, 275, 83], "600 K": [734, 536, 338, 140], "900 K": [778, 580, 381, 185]}, "seebeck_coefficient_by_axis_microvolt_per_K": {"a": {"300 K": [713, 515, 316, 122], "600 K": [781, 583, 385, 190], "900 K": [828, 629, 431, 236]}, "b": {"300 K": [718, 520, 322, 125], "600 K": [772, 574, 376, 177], "900 K": [815, 616, 418, 222]}, "c": {"300 K": [706, 508, 310, 115], "600 K": [756, 557, 359, 158], "900 K": [795, 597, 399, 201]}}, "conductivity_over_relaxation_time_1e18_per_ohm_m_s": {"300 K": [0.0043, 0.043, 0.43, 3.8], "600 K": [0.0028, 0.028, 0.28, 2.4], "900 K": [0.002, 0.02, 0.19, 1.8]}, "conductivity_over_relaxation_time_by_axis_1e18_per_ohm_m_s": {"a": {"300 K": [0.0037, 0.037, 0.37, 3.3], "600 K": [0.0026, 0.026, 0.25, 2.3], "900 K": [0.0019, 0.019, 0.19, 1.8]}, "b": {"300 K": [0.0032, 0.032, 0.32, 3.0], "600 K": [0.0022, 0.022, 0.22, 1.9], "900 K": [0.0016, 0.016, 0.16, 1.4]}, "c": {"300 K": [0.006, 0.06, 0.59, 5.1], "600 K": [0.0036, 0.036, 0.36, 3.1], "900 K": [0.0024, 0.024, 0.24, 2.1]}}, "fermi_level_below_the_valence_band_top_eV": {"300 K": [-0.16, -0.1, -0.04, 0.04], "600 K": [-0.37, -0.25, -0.13, 0.0], "900 K": [-0.6, -0.43, -0.25, -0.06]}, "conductivity_mass_in_electron_masses": {"300 K": [6.5, 6.5, 6.6, 7.4], "600 K": [10, 10, 10, 12], "900 K": [14, 14, 14, 16]}, "seebeck_mass_in_electron_masses": {"300 K": [5.4, 5.4, 5.3, 4.5], "600 K": [4.2, 4.2, 4.1, 3.8], "900 K": [3.9, 3.9, 3.9, 3.8]}, "highest_power_factor_over_relaxation_time_1e10_W_per_m_K2_s": {"300 K": 6.5, "600 K": 7.4, "900 K": 8.4}, "doping_at_that_power_factor_per_cm3": {"300 K": 5e+20, "600 K": 8e+20, "900 K": 1e+21}, "seebeck_coefficient_at_that_power_factor_microvolt_per_K": {"300 K": 181, "600 K": 193, "900 K": 219}, "gap_of_these_bands_eV": 4.38}, "ground_state": {"method": "r²SCAN", "program": "dft", "energy_above_hull_meV_per_atom": 73, "magnetic_order": "none"}, "notes_on_the_results": {"notes": ["The holes are so heavy that they may hop rather than move in bands, which the calculation assumes.", "The bands are r²SCAN's, corrected by a fit to HSE06's own levels at 38 k-points. Near the edges the fit misses a point that is left out of it by about 4 meV, on average.", "The bands have a gap of 4.38 eV, against a gap of 3.15 eV in r²SCAN with spin–orbit coupling.", "Within 0.3 eV of their top, the valence bands have maxima at Γ (one valley), at the zone-boundary point k = (0, 0, 0.5) (one valley, 0.11 eV lower), at Γ (one valley, 0.21 eV lower), at a point near k = (0, 0.57, 0.5) (2 valleys, 0.27 eV lower) and further off at other points. Here k is in the reciprocal axes of the conventional cell. Valleys with a barrier of under 15 meV between them count as one.", "The highest power factor is sought among the dopings of 10¹⁷ to 10²¹ per cm³ that give the coefficient the carriers' own sign, and leave the Fermi level within 0.5 eV of the gap. At 900 K it is still rising at one of those limits.", "The remaining notes are on the crystal's structure and ground state.", "The crystal lies 73 meV per atom above another structure of this formula, a measured one (COD 9013413) in space group I4/mmm."]}, "run_times": {"this_property": ["r²SCAN+SOC single point with band energies, 5 runs (24 atoms, 3×3×3 k-mesh): from 22 s (bands at 12 k-points) to 70 s (bands at 58 k-points) on 16 vCPUs (Intel Xeon), summing to 3.4 min.", "Gaussian-process model of a hybrid's correction to the bands, 3 runs: 1 to 2 s each on 4 vCPUs (Intel Xeon), summing to 4 s.", "HSE06+SOC single point with band energies, 5 runs (24 atoms, 3×3×3 k-mesh, bands at 6 k-points, light settings): 2.0 to 2.5 min each on 32 vCPUs (Intel Xeon), summing to 11 min.", "BoltzTraP2, band interpolation and Boltzmann transport (24 atoms, 20 bands, 111 irreducible k-points): 4 s on 4 vCPUs (Intel Xeon).", "BoltzTraP2, band interpolation and search for valleys (24 atoms, 20 bands, 111 irreducible k-points): 2 s on 4 vCPUs (Intel Xeon).", "Together these used 7.0 vCPU-hours."]}}